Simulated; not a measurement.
{"formula": "CuNbO3", "space_group": "C2/m", "property": "electronic permittivity and Born charges", "method": {"name": "HSE06 perturbation theory, with the ions held, on the structure from r²SCAN", "program": "dft", "known_error": "In our tests of HSE06 on 19 crystals without moments, the electronic permittivity was typically 2% from the measured one, and at worst 35% too low."}, "notes": ["The indices and the reflectance, at normal incidence, hold well below the gap and above the vibrations, and the polarisability is by Clausius and Mossotti's relation. A single permittivity is a mean over directions, and the single index and the reflectance follow from the mean electronic permittivity. The principal indices are listed lowest first, and the birefringence is their spread.", "Tensors have x along a and y in the plane of a and b, and a Born tensor is that of the atom at its site's listed position, with a row for each direction of the field. An element's sites are numbered in the structure's order.", "The structure's stability wasn't tested in HSE06.", "The remaining notes are on the crystal's structure and ground state.", "r²SCAN binds monovalent Cu in oxides too weakly against divalent Cu and the metal, by about 0.1 eV for each Cu atom in our test against measurement. So it makes Cu₂O unstable against CuO and Cu, though the real one is stable.", "r²SCAN puts Cu's and Ag's filled d levels too high, so such a compound's gap is typically 0.8 to 1.5 eV too narrow, and can close."], "caution": "Some of these results are doubtful; see the notes after them.", "values": {"electronic_permittivity": 4.77, "refractive_index": 2.18, "principal_refractive_indices": [2.126, 2.127, 2.292], "birefringence": 0.167, "reflectance_below_the_gap": 0.138, "electronic_polarisability_Å3_per_formula_unit": 9.14, "electronic_permittivity_tensor": [[4.75, 0, -0.34], [0, 4.52, 0], [-0.34, 0, 5.02]], "born_charges_e": [{"site": "Cu1", "mean": 0.85, "tensor": [[0.74, 0, -0.29], [0, 0.67, 0], [-0.28, 0, 1.14]]}, {"site": "Cu2", "mean": 0.72, "tensor": [[0.62, 0, -0.2], [0, 0.51, 0], [-0.19, 0, 1.02]]}, {"site": "Nb1", "mean": 6.75, "tensor": [[6.87, 0, 0.14], [0, 7.05, 0], [-0.62, 0, 6.32]]}, {"site": "Nb2", "mean": 6.59, "tensor": [[7.31, 0, -1.51], [0, 6.82, 0], [-0.22, 0, 5.65]]}, {"site": "O1", "mean": -2.28, "tensor": [[-2.03, 0, -0.45], [0, -2.61, 0], [0.15, 0, -2.19]]}, {"site": "O2", "mean": -1.67, "tensor": [[-1.09, 0, 0.18], [0, -0.88, 0], [-0.57, 0, -3.04]]}, {"site": "O3", "mean": -2.32, "tensor": [[-2.51, 0.86, -0.62], [0.81, -1.8, 0.83], [-0.49, 0.23, -2.64]]}, {"site": "O4", "mean": -3.16, "tensor": [[-3.69, -2.72, 1.68], [-2.72, -3.98, 1.74], [1.35, 1.26, -1.81]]}]}, "structure": {"cell": {"a": 9.544, "b": 8.55, "c": 6.745, "beta": 90.47}, "sites": [["Cu", "4g", 0, 0.1536, 0], ["Cu", "4i", 0.2185, 0, 0.2057], ["Nb", "4h", 0, 0.2014, 0.5], ["Nb", "4i", 0.252, 0, 0.7297], ["O", "4i", 0.1287, 0, 0.4435], ["O", "4i", 0.3161, 0, 0.9803], ["O", "8j", 0.0956, 0.1635, 0.761], ["O", "8j", 0.131, 0.3381, 0.3913]], "relaxed_in": "r²SCAN", "starting_structure": "a measured one from the Crystallography Open Database"}, "ground_state": {"method": "r²SCAN", "program": "dft", "energy_above_hull_meV_per_atom": 32, "magnetic_order": "none"}, "notes_on_the_results": {"notes": ["Where the gap without exact exchange is narrow or closed, as it is here, HSE06's electronic permittivity can be far off."]}, "run_times": {"this_property": ["HSE06 single point (20 atoms, 32 k-points): 2.0 min on 16 vCPUs (AMD EPYC).", "HSE06 DFPT permittivity and Born charges with their ground state (20 atoms, 32 k-points): 33 min on 16 vCPUs (Intel Xeon).", "Together these used 9.4 vCPU-hours."]}}